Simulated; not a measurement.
{"formula": "TaNbZn4", "space_group": "F-43m", "property": "electric field gradients and quadrupole couplings", "method": {"name": "r²SCAN", "program": "dft", "known_error": "In our tests on 74 crystals, 83 quadrupole couplings of various elements lay typically 10% from the measured ones, and within 25% four times in five, though small ones can be far off."}, "notes": ["The gradients are for atoms at rest. Vzz is the tensor's principal value of largest size. A coupling is the size of eQVzz/h, for the isotope's tabulated quadrupole moment Q (Stone, IAEA, INDC(NDS)-0833, 2021).", "Spin–orbit coupling is left out, which can move the gradients at and beside Ta. In our tests it moved some heavy elements' by next to nothing, and Bi's in Bi₂Se₃ by over half."], "values": {"sites": {"Ta": {"Vzz_1e21_V_per_m2": 0.0}, "Nb": {"Vzz_1e21_V_per_m2": 0.0}, "Zn": {"Vzz_1e21_V_per_m2": 4.87, "asymmetry": 0.0, "Vzz_axis": "along ⟨111⟩", "isotope": "67Zn", "quadrupole_coupling_size_MHz": 14.4, "highest_NQR_line_MHz": 4.31}}}, "structure": {"cell": {"a": 7.053}, "sites": [["Ta", "4a", 0, 0, 0], ["Nb", "4c", 0.25, 0.25, 0.25], ["Zn", "16e", 0.625, 0.625, 0.625]], "relaxed_in": "r²SCAN", "starting_structure": "a calculated one from the Alexandria database"}, "ground_state": {"method": "r²SCAN", "program": "dft", "energy_above_hull_meV_per_atom": 2, "magnetic_order": "none"}, "notes_on_the_results": {"notes": ["Among the atoms of Zn, Vzz lies along 4 different directions."]}, "run_times": {"this_property": ["r²SCAN single point with electric field gradients, 2 runs (6 atoms): 19 s (13×13×13 k-mesh) and 21 s (17×17×17 k-mesh) on 4 vCPUs (AMD EPYC)."]}}